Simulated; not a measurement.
{"fragment": "CH2", "formula": "CH2", "covered_by": "CH3*, 8 in the cell, or 8.5 a nm²", "face": "NiAl(110)", "about": "Part of a network of reactions for the thermal atomic layer deposition of NiAl on itself. The slab was cut from the crystal at rev-vdW-DF2's lattice (a = 2.881 Å), and is 6.2 Å thick, with its lowest 50% of atoms held and Al and Ni outermost. In rev-vdW-DF2 it had the lowest surface energy of 8 endings of 5 low-index faces that aren't polar, each in its smallest cell, at chemical potentials midway between those of the film's equilibria with its two neighbouring solids. In rev-vdW-DF2's tests of this slab with Cl, CO and an adatom, a finer k-mesh than the energies' moved an energy of adsorption by up to 0.02 eV (1.2%), a wider cell (where the site was the same) by 0.01 eV (1.1%), and more held layers by 0.04 eV (2.9%), where the percentages are of those energies' mean size.", "method": "Plane-wave PAW DFT in our DFT code. rev-vdW-DF2 made the structures and vibrations, from starts that learned potentials proposed, and r²SCAN+rVV10, optB88-vdW and RPBE are single points on those structures. optB88-vdW is close kin to rev-vdW-DF2, so their agreement shows little. RPBE has no dispersion, so it binds large fragments too weakly, to the slab and to each other. A star marks what is adsorbed. Energies are electronic, with no zero-point energy unless they say so. PET-MAD ran with D3 dispersion. The slab is Al32Ni32, with its lowest 32 atoms held, in a cell of 0.94 nm² by 22.5 Å, with a dipole correction. Its k-mesh is 2×2 shifted for structures and 3×3 for energies, which are extrapolated from a Gaussian smearing of 0.2 eV. Each energy had a search for lower electronic states. rev-vdW-DF2's also tested for a magnet, and the other methods have spin only where it found one. In a bond or a structure the slab's atoms are marked (s) and the layer's (l), and z is from the slab's highest atom under the layer alone. Atoms count as bonded within 1.22 times the sum of their covalent radii plus 0.1 Å, and hollows of different stacking aren't told apart. Wavenumbers are with the slab held still, so by the reduced mass the stretch of a bond to one of its atoms is too low, by up to about half where that atom is much the lighter. The layer is held still too, so the stretch of a heavy atom's bond to one of its light atoms can be several times too low. The layer's copies are spectators, and whatever the equation names is added to them. Every structure has that same count, which stay whole on the slab but are arranged anew, and its energy is taken against the layer alone, as its own search arranged it, which needn't be the lowest way. What is added can squeeze the spectators into the rest of a small cell, which can cost more than on a wide face at this coverage. Only a metal atom that is added, bare or in a complex, may bond to spectators, and not if one of its ligands is their like. Any other bond to one counts as another species, and so as another step. Whether such a layer would form, or last at a process's temperature, isn't tested here.", "the_layer_alone_in_rev-vdW-DF2": {"copies_by_their_bonds": {"C to 1 Al and 2 Ni": 4, "C to 1 Al": 4}}, "known_errors": ["Against 9 binding energies of H, O and small molecules on Ru, Rh and Ir, derived from measurements, the mean absolute error was 0.33 eV (29% of the mean size) in rev-vdW-DF2, 0.49 (43%) in r²SCAN+rVV10, 0.33 (29%) in optB88-vdW and 0.29 (25%) in RPBE. In rev-vdW-DF2, all of them were too strong. RPBE's error is mostly that of NH₃ and two alkanes, which it binds too weakly or not at all. In rev-vdW-DF2, 7 differences between them of over 0.2 eV (0.61 on average) were 25% off, and 100% had the right sign. So rev-vdW-DF2 missed our pass mark (0.2 eV and 25%, with differences under 50% off and 85% right in sign). Trends between faces are barely tested. No measured case had a halogen, a precursor or a large ligand, or was on Mo or a compound.", "That check is of clean faces. Among spectators only two values were checked, water's binding among O on Ru and CO's barrier to burning among O on Rh (with 0.44 of a layer, against the measured 0.5), and the mean absolute error was 0.18 eV (20% of the mean size) in rev-vdW-DF2, 0.33 (37%) in r²SCAN+rVV10, 0.18 (21%) in optB88-vdW and 0.27 (30%) in RPBE. These are too few for a pass.", "A lower arrangement may exist. A fragment that is no step's reactant has seldom had such a start.", "Of 161 random states and tops on covered faces, a search twice as long from another seed found one lower by over 0.1 eV for 29 (18%), by 1.12 eV at most, and only a higher one for 25. It found one for 1 of the 2 that had none.", "In 14 random cases with no spin in the narrower cells, VASP's r²SCAN+rVV10 gave the saddles' heights over their two ends within 0.008 eV of this program's on average (1.0% of their mean size), and 0.04 eV at worst."], "search": "The learned potential PET-MAD relaxed 56 starts, and then 32 changes to the lowest. Some were set aside, as a spectator broke up (11 starts); one of the slab's atoms left its site (2 starts). Another learned potential relaxed the lowest again. DFT relaxed 5 of the proposed structures.", "reaction": "CH4(g) → CH2* + H2(g)", "its_energy_eV": {"covered": {"rev-vdW-DF2": 2.08, "r²SCAN+rVV10": 2.27, "optB88-vdW": 2.08, "RPBE": 2.79, "range": "0.71 eV, 31% of their mean size (0.19 eV without RPBE)", "signs": "agree"}, "clean": {"rev-vdW-DF2": 1.48, "r²SCAN+rVV10": 1.46, "optB88-vdW": 1.5, "RPBE": 1.96}}, "rise_from_the_clean_face_eV": {"rev-vdW-DF2": 0.6, "r²SCAN+rVV10": 0.81, "optB88-vdW": 0.58, "RPBE": 0.83, "range": "0.25 eV, 35% of their mean size (0.23 eV without RPBE)", "signs": "agree"}, "in_rev-vdW-DF2": {"bonded": "C to 1 Al and 2 Ni", "bonded_on_the_clean_face": "C to 1 Al and 2 Ni", "bonds_to_the_slab_Å": {"C1–Al(s)": [1.99], "C1–Ni(s)": [2.02, 2.1]}, "own_bonds_Å": {"C1–H2": 1.13, "C1–H3": 1.1}, "bader_charge_e": -0.97, "bader_charges_e": {"C1": -1.01, "H2": -0.0, "H3": 0.04}, "work_function_eV": {"the_layer_alone": 4.11, "with_it": 4.27}, "wavenumbers_cm-1": "324 338 413 493 501 715 1358 2671 2968", "to_the_nearest_spectators_Å": ["H2–H(l) 1.94", "H3–H(l) 1.97", "H3–H(l) 2.31"], "structure_Å": "C1 0.00 0.00 0.99; H2 -0.24 -1.05 1.34; H3 0.52 0.39 1.88; Al(s) -1.37 0.95 -0.09; Ni(s) 1.19 0.77 -0.44; Ni(s) -0.40 -1.47 -0.46; H(l) -1.79 -1.94 2.07; H(l) 1.21 2.23 2.03; H(l) 2.64 -0.46 2.25"}, "run_times": ["a search for a fragment's layers with the learned potential PET-MAD (128 atoms): 3,520 s on 16 vCPUs (AMD EPYC).", "anneals by molecular dynamics, and relaxations with a learned potential, and not DFT (96 atoms): 112 s on one shared H100.", "relaxations with a learned potential, and not DFT, 2 runs (96 to 99 atoms): 2 s each on one shared H100.", "rev-vdW-DF2 relaxation of a slab in our DFT code, 10 runs (96 to 99 atoms): 31 to 258 s each on 16 vCPUs (AMD EPYC, Intel Xeon).", "rev-vdW-DF2 single point on a slab in our DFT code, with a search for lower electronic states, 4 runs (96 to 99 atoms): 23 to 283 s each on 16 vCPUs (AMD EPYC, Intel Xeon).", "a search for a fragment's poses with the learned potential PET-MAD (67 atoms): 92 s on 16 vCPUs (AMD EPYC).", "a search for a fragment's poses among spectators with the learned potential PET-MAD (99 atoms): 360 s on 16 vCPUs (AMD EPYC).", "r²SCAN+rVV10 single point on a slab in our DFT code, with a search for lower electronic states, 2 runs (96 to 99 atoms): 78 to 112 s each on 16 vCPUs (AMD EPYC).", "optB88-vdW single point on a slab in our DFT code, with a search for lower electronic states, 2 runs (96 to 99 atoms): 27 s each on 16 vCPUs (AMD EPYC).", "RPBE single point on a slab in our DFT code, with a search for lower electronic states, 2 runs (96 to 99 atoms): 20 to 69 s each on 16 vCPUs (AMD EPYC, Intel Xeon).", "rev-vdW-DF2 force constants of an adsorbate by finite differences in our DFT code (99 atoms): 215 s on 16 vCPUs (AMD EPYC)."]}